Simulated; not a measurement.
{"subject": "A step of wet etching: the Si–N bond of SiF₃–N(SiH₃)₂, attacked in water by HF₂⁻, with 3 further water molecules", "context": "The cluster is a free molecule that stands for one site of silicon nitride, with no lattice to hold it. The etchant is met in buffered and dilute HF. Clusters and etchants are crossed systematically, so this needn't be a workable etch, and one step's rate isn't a film's etch rate.", "cluster_smiles": "F[Si:1](F)(F)[N:2]([SiH3])[SiH3]", "etchant_smiles": "[F-:3].F", "numbered_atoms": "1 is the centre, 2 leaves it, and 3 or an atom like it attacks. Protons on N, O, S and halogens are free to move, so the names are of the starting forms.", "total_charge": -1, "method": {"search": "A learned potential (OrbMol-v2), with a correction for the solvent that we fitted to DFT, searched at random for the complexes, intermediates and saddles, with protons passing directly or by way of the other molecules. It kept only paths on which the named etchant breaks the named bond, though a water may bind the centre too, and which leave the cluster's other bonds whole. So an attack by another of the molecules, on another bond or on a capping group may be faster. Most of that search ran on a quicker network that we taught to copy the potential, which then refined the lowest. All structures are closed shells, so no path by way of radicals, or of the solid's own electrons and holes, was searched.", "structures_and_vibrations": "B3LYP-D4 in PySCF, in a C-PCM continuum of water with SMD's radii (but at least 2 Å for metals), then converged the lowest candidates, followed each saddle downhill to both its ends by relaxations in short steps, and gave the vibrations, by differences of its forces. Its basis is def2-SVP on H to F, and def2-TZVP on heavier atoms without the main groups' f functions, with diffuse functions on N, chalcogens and halogens. Every structure, vibration and energy here is from DFT or beyond. ", "energies": "Final energies are single points by PySCF, in the def2-TZVPD basis with density fitting, in SMD's continuum of water at 25 °C, with SMD18's radii for Br and I and at least 2 Å for each metal. Elements past Kr have def2's scalar-relativistic core potentials, and there is no other relativity, no spin–orbit coupling and no counterpoise correction. The second continuum is C-PCM, with 1.2 times the van der Waals radii (1.32 Å for H, and at least 2.4 Å for metals) and no surface tensions. The values in a vacuum are on the same structures. There most ions with two or more negative charges don't bind their last electrons, which only the basis holds in. CCSD(T) is a composite estimate of its basis limit in a vacuum, with ωB97M-V's solvation energy added: Hartree–Fock in quadruple zeta, MP2's correlation extrapolated from triple and quadruple zeta (both by PySCF), and Psi4's DLPNO-CCSD(T) less its local MP2 in triple zeta, with its normal cut-offs, but for a tight one on pairs and looser ones on triples. The bases are jun-cc-pV(n+d)Z for H, B to F and Al to Cl, cc-pwCVnZ for the d block, and aug-cc-pwCVnZ less its highest diffuse shell for the heavier p block, with core potentials from Cu on. The d block's outer cores and the heavier p block's d shells are correlated, and other cores are frozen. On 14 small reactions of ours, the local approximation was 0.014 eV (0.6% of their mean size) from canonical CCSD(T) on average, and at most 0.04 eV (3%), and bound every complex a little too weakly.", "charges_and_bond_orders": "Charges, Wiberg's bond orders (both in intrinsic atomic orbitals) and frontier levels are ωB97M-V's in SMD. Atoms are numbered by their lines in that point's own structure, and angles are in degrees.", "free_energies": "A free energy adds to each method's energy the zero-point and thermal terms of a rigid rotor and harmonic oscillator, with Grimme's free-rotor entropy for soft modes, at 1 mol/L. Each state is the lowest arrangement that was found for it, with no symmetry number or entropy of conformers, so values are for one bond. Changes of conformer and of hydrogen bonds, the moves of protons away from an intermediate's centre or within the reactants' and products' complexes, and a metal's uptake of water are all taken to be fast.", "barriers_and_rates": "The barrier is the largest rise in free energy along the path, from the separate reactants, their complex, or any intermediate that is reached before that rise's top. B3LYP-D4, with estimated thermal terms, judges which minima off the path are so reached. But where such a minimum seemed deep enough to raise the barrier, and its way in lay within about 30 kJ/mol of that top, ωB97M-V at 25 °C settles it for all methods. Every method's barrier is along the path that is lowest by ωB97M-V, which needn't be its own lowest. Rates are Eyring's, with no tunnelling or recrossing. The continuum is that of pure water at 25 °C at every temperature, which is a rough stand-in for a hot or concentrated bath, and its own entropy is counted in the energy. Bringing molecules together costs a gas's entropy here, so a barrier from the separate reactants probably grows too fast with temperature, by roughly 15 kJ/mol in 100 K, and these rates give no reliable activation energy."}, "known_errors": "These calculations missed their check against measurements, in every method. On 31 measured rates of molecules in water, ωB97M-V's barriers are 13 kJ/mol (17%) off on average, which is over a hundredfold in rate. It orders 49 of 53 clearly different pairs of molecules' rates rightly, but its differences are about as far off as the measured ones are large. Against 19 etch rates of Si, Ge and their compounds, each taken as one site's barrier, it's 27 kJ/mol (30%) off, and orders only 16 of 21 clear pairs rightly, so it doesn't predict selectivities. Its 22 activation energies are 30 kJ/mol (51%) too low on average. No molecule tested an oxidation, fluoride's attack on Si, or any bond of Si or Ge but Si–O, and nothing tested HfO₂, ZrO₂, a low-k film or any III–V compound but AlN. For Si–N bonds, ωB97M-V's barriers are 38 kJ/mol (40%) too low on average against six etch rates of silicon nitride, and they wrongly make it faster than silica in dilute HF. In our own tests, three new searches in place of the one, with an earlier and less thorough way of following them up, moved 102 barriers by 4 kJ/mol (6%) on average, 13 of them by over 10, and by at most 26. Converging and vibrating the structures again in a triple-zeta basis on every atom moved 21 smaller cases' barriers by 1.2 kJ/mol (1.4%) on average, and by at most 4. The forces leave out the grid's response. Adding it, on a finer grid, moved 34 structures' free energies by 0.3 kJ/mol on average (0.4% of a typical barrier), and by at most 3.", "separate_reactants": {"about": "The zero of every level is the cluster alone at 1 mol/L, and the etchant together with its waters at 1 mol/L, each in the continuum. The etchant's waters are arranged as in a further search, for forms with fewer hydrogen bonds, whose softer vibrations lower the free energy. ", "cluster": {"centre": "Si2", "centre's_charge": 2.08, "centre's_neighbours": [{"atoms": "Si2–N5", "group": "N(Si)(Si), which leaves", "length_ang": 1.675, "bond_order": 0.83, "charge": -1.36, "hydrogen_bonds_accepted": 0}, {"atoms": "Si2–F1", "group": "F", "length_ang": 1.591, "bond_order": 0.66, "charge": -0.56, "hydrogen_bonds_accepted": 0, "angle_from_the_leaving_atom": 114}, {"atoms": "Si2–F3", "group": "F", "length_ang": 1.592, "bond_order": 0.65, "charge": -0.56, "hydrogen_bonds_accepted": 0, "angle_from_the_leaving_atom": 110}, {"atoms": "Si2–F4", "group": "F", "length_ang": 1.592, "bond_order": 0.66, "charge": -0.56, "hydrogen_bonds_accepted": 0, "angle_from_the_leaving_atom": 114}], "highest_filled_eV": -10.519, "lowest_empty_eV": 0.73}, "etchant_with_its_waters": {"molecules": "HF₂⁻ + 3 H₂O", "highest_filled_eV": -11.33, "imaginary_modes_counted_as_real_per_cm": ["52i"]}}, "mechanism": "associative: the centre takes a new group, and the bond breaks afterwards", "lowest_path_found": [{"point": "the reactants' complex", "molecules": "Si₃H₆NF₃ + HF₂⁻ + 3 H₂O", "free_energy_at_25_C_kJ_per_mol": {"ωB97M-V": 35.3, "PBE0-D3(BJ)": 42.1, "r²SCAN-D4": 31.7, "LC-ωPBE-D3(BJ)": 43.2, "CCSD(T)": 42.7, "ωB97M-V in C-PCM": 36.7}, "energy_without_thermal_terms_by_ωB97M-V_kJ_per_mol": -38.3, "centre": "Si2", "centre's_charge": 2.04, "centre's_neighbours": [{"atoms": "Si2–N5", "group": "N(Si)(Si), which leaves", "length_ang": 1.682, "bond_order": 0.82, "charge": -1.35, "hydrogen_bonds_accepted": 0}, {"atoms": "Si2–F1", "group": "F", "length_ang": 1.593, "bond_order": 0.65, "charge": -0.56, "hydrogen_bonds_accepted": 0, "angle_from_the_leaving_atom": 118}, {"atoms": "Si2–F3", "group": "F", "length_ang": 1.59, "bond_order": 0.66, "charge": -0.56, "hydrogen_bonds_accepted": 0, "angle_from_the_leaving_atom": 116}, {"atoms": "Si2–F4", "group": "F", "length_ang": 1.611, "bond_order": 0.62, "charge": -0.58, "hydrogen_bonds_accepted": 0, "angle_from_the_leaving_atom": 107}]}, {"point": "saddle 1", "what": "Between the two ends of its descents, Si2–F9 forms and H19 moves from F9 to F8.", "unstable_mode_per_cm": "133i", "that_mode_mostly_changes": ["Si2–F9"], "free_energy_at_25_C_kJ_per_mol": {"ωB97M-V": 31.9, "PBE0-D3(BJ)": 38.2, "r²SCAN-D4": 27.8, "LC-ωPBE-D3(BJ)": 40.6, "CCSD(T)": 43.5, "ωB97M-V in C-PCM": 35.6}, "energy_without_thermal_terms_by_ωB97M-V_kJ_per_mol": -41.0, "note": "By ωB97M-V, with the thermal terms, it lies under a neighbouring minimum, and so is no barrier from that side.", "centre": "Si2", "centre's_charge": 2.03, "centre's_neighbours": [{"atoms": "Si2–N5", "group": "N(Si)(Si), which leaves", "length_ang": 1.685, "bond_order": 0.81, "charge": -1.35, "hydrogen_bonds_accepted": 0}, {"atoms": "Si2–F1", "group": "F", "length_ang": 1.593, "bond_order": 0.65, "charge": -0.56, "hydrogen_bonds_accepted": 0, "angle_from_the_leaving_atom": 118}, {"atoms": "Si2–F3", "group": "F", "length_ang": 1.62, "bond_order": 0.6, "charge": -0.59, "hydrogen_bonds_accepted": 0, "angle_from_the_leaving_atom": 105}, {"atoms": "Si2–F4", "group": "F", "length_ang": 1.599, "bond_order": 0.64, "charge": -0.56, "hydrogen_bonds_accepted": 0, "angle_from_the_leaving_atom": 120}, {"atoms": "Si2–F9", "group": "FH", "length_ang": 2.408, "bond_order": 0.14, "charge": -0.58, "hydrogen_bonds_accepted": 0, "angle_from_the_leaving_atom": 81}], "other_changing_bonds": [{"atoms": "F8–H19", "length_ang": 1.153, "bond_order": 0.4}, {"atoms": "F9–H19", "length_ang": 1.132, "bond_order": 0.42}], "other_imaginary_modes_counted_as_real_per_cm": ["11i"]}, {"point": "intermediate 1", "what": "an adduct", "molecules": "Si₃H₆NF₄⁻ + HF + 3 H₂O", "free_energy_at_25_C_kJ_per_mol": {"ωB97M-V": -15.3, "PBE0-D3(BJ)": -9.1, "r²SCAN-D4": -17.7, "LC-ωPBE-D3(BJ)": -8.6, "CCSD(T)": -5.8, "ωB97M-V in C-PCM": -15.3}, "energy_without_thermal_terms_by_ωB97M-V_kJ_per_mol": -99.6, "centre": "Si2", "centre's_charge": 1.99, "centre's_neighbours": [{"atoms": "Si2–N5", "group": "N(Si)(Si), which leaves", "length_ang": 1.732, "bond_order": 0.74, "charge": -1.34, "hydrogen_bonds_accepted": 0}, {"atoms": "Si2–F1", "group": "F", "length_ang": 1.724, "bond_order": 0.47, "charge": -0.6, "hydrogen_bonds_accepted": 1, "angle_from_the_leaving_atom": 92}, {"atoms": "Si2–F3", "group": "F", "length_ang": 1.635, "bond_order": 0.6, "charge": -0.6, "hydrogen_bonds_accepted": 0, "angle_from_the_leaving_atom": 122}, {"atoms": "Si2–F4", "group": "F", "length_ang": 1.696, "bond_order": 0.51, "charge": -0.62, "hydrogen_bonds_accepted": 0, "angle_from_the_leaving_atom": 93}, {"atoms": "Si2–F8", "group": "F", "length_ang": 1.651, "bond_order": 0.57, "charge": -0.58, "hydrogen_bonds_accepted": 1, "angle_from_the_leaving_atom": 123}]}, {"point": "saddle 2", "what": "Between the two ends of its descents, Si2–F8 forms and H19 moves from F8 to O12.", "unstable_mode_per_cm": "126i", "that_mode_mostly_changes": ["Si2–F8", "O12–H19"], "free_energy_at_25_C_kJ_per_mol": {"ωB97M-V": 11.6, "PBE0-D3(BJ)": 23.5, "r²SCAN-D4": 4.3, "LC-ωPBE-D3(BJ)": 24.2, "CCSD(T)": 26.8, "ωB97M-V in C-PCM": 12.1}, "energy_without_thermal_terms_by_ωB97M-V_kJ_per_mol": -71.1, "centre": "Si2", "centre's_charge": 1.96, "centre's_neighbours": [{"atoms": "Si2–N5", "group": "N(Si)(Si), which leaves", "length_ang": 1.765, "bond_order": 0.65, "charge": -1.34, "hydrogen_bonds_accepted": 0}, {"atoms": "Si2–F1", "group": "F", "length_ang": 1.669, "bond_order": 0.55, "charge": -0.63, "hydrogen_bonds_accepted": 0, "angle_from_the_leaving_atom": 102}, {"atoms": "Si2–F3", "group": "F", "length_ang": 1.675, "bond_order": 0.54, "charge": -0.62, "hydrogen_bonds_accepted": 0, "angle_from_the_leaving_atom": 98}, {"atoms": "Si2–F4", "group": "F", "length_ang": 1.692, "bond_order": 0.52, "charge": -0.6, "hydrogen_bonds_accepted": 1, "angle_from_the_leaving_atom": 101}, {"atoms": "Si2–F8", "group": "FH", "length_ang": 2.327, "bond_order": 0.18, "charge": -0.55, "hydrogen_bonds_accepted": 0, "angle_from_the_leaving_atom": 179}, {"atoms": "Si2–F9", "group": "F", "length_ang": 1.699, "bond_order": 0.5, "charge": -0.59, "hydrogen_bonds_accepted": 1, "angle_from_the_leaving_atom": 97}], "other_changing_bonds": [{"atoms": "F8–H19", "length_ang": 1.082, "bond_order": 0.47}, {"atoms": "O12–H19", "length_ang": 1.286, "bond_order": 0.35}]}, {"point": "intermediate 2", "what": "an adduct", "molecules": "Si₃H₆NF₅²⁻ + H₃O⁺ + 2 H₂O", "free_energy_at_25_C_kJ_per_mol": {"ωB97M-V": -3.8, "PBE0-D3(BJ)": 8.0, "r²SCAN-D4": -13.0, "LC-ωPBE-D3(BJ)": 8.3, "CCSD(T)": 14.8, "ωB97M-V in C-PCM": 4.9}, "energy_without_thermal_terms_by_ωB97M-V_kJ_per_mol": -99.2, "centre": "Si2", "centre's_charge": 1.95, "centre's_neighbours": [{"atoms": "Si2–N5", "group": "N(Si)(Si), which leaves", "length_ang": 1.828, "bond_order": 0.59, "charge": -1.33, "hydrogen_bonds_accepted": 0}, {"atoms": "Si2–F1", "group": "F", "length_ang": 1.701, "bond_order": 0.51, "charge": -0.65, "hydrogen_bonds_accepted": 0, "angle_from_the_leaving_atom": 94}, {"atoms": "Si2–F3", "group": "F", "length_ang": 1.702, "bond_order": 0.49, "charge": -0.63, "hydrogen_bonds_accepted": 0, "angle_from_the_leaving_atom": 92}, {"atoms": "Si2–F4", "group": "F", "length_ang": 1.744, "bond_order": 0.48, "charge": -0.61, "hydrogen_bonds_accepted": 1, "angle_from_the_leaving_atom": 177}, {"atoms": "Si2–F8", "group": "F", "length_ang": 1.772, "bond_order": 0.43, "charge": -0.6, "hydrogen_bonds_accepted": 1, "angle_from_the_leaving_atom": 91}, {"atoms": "Si2–F9", "group": "F", "length_ang": 1.735, "bond_order": 0.46, "charge": -0.6, "hydrogen_bonds_accepted": 1, "angle_from_the_leaving_atom": 91}], "imaginary_modes_counted_as_real_per_cm": ["10i"]}, {"point": "saddle 3", "what": "Between the two ends of its descents, H22 moves from O11 to N5 and H24 moves from O10 to O11.", "unstable_mode_per_cm": "554i", "that_mode_mostly_changes": ["O10–H24", "O11–H24"], "free_energy_at_25_C_kJ_per_mol": {"ωB97M-V": 4.7, "PBE0-D3(BJ)": 11.6, "r²SCAN-D4": -11.5, "LC-ωPBE-D3(BJ)": 11.8, "CCSD(T)": 25.6, "ωB97M-V in C-PCM": 11.4}, "energy_without_thermal_terms_by_ωB97M-V_kJ_per_mol": -84.7, "centre": "Si2", "centre's_charge": 1.95, "centre's_neighbours": [{"atoms": "Si2–N5", "group": "N(Si)(Si), which leaves", "length_ang": 1.893, "bond_order": 0.53, "charge": -1.29, "hydrogen_bonds_accepted": 1}, {"atoms": "Si2–F1", "group": "F", "length_ang": 1.711, "bond_order": 0.49, "charge": -0.64, "hydrogen_bonds_accepted": 0, "angle_from_the_leaving_atom": 91}, {"atoms": "Si2–F3", "group": "F", "length_ang": 1.728, "bond_order": 0.47, "charge": -0.62, "hydrogen_bonds_accepted": 1, "angle_from_the_leaving_atom": 90}, {"atoms": "Si2–F4", "group": "F", "length_ang": 1.709, "bond_order": 0.49, "charge": -0.64, "hydrogen_bonds_accepted": 0, "angle_from_the_leaving_atom": 91}, {"atoms": "Si2–F8", "group": "F", "length_ang": 1.706, "bond_order": 0.52, "charge": -0.65, "hydrogen_bonds_accepted": 0, "angle_from_the_leaving_atom": 179}, {"atoms": "Si2–F9", "group": "F", "length_ang": 1.736, "bond_order": 0.46, "charge": -0.61, "hydrogen_bonds_accepted": 1, "angle_from_the_leaving_atom": 91}], "other_changing_bonds": [{"atoms": "N5–H22", "length_ang": 1.642, "bond_order": 0.18}, {"atoms": "O10–H24", "length_ang": 1.233, "bond_order": 0.4}, {"atoms": "O11–H22", "length_ang": 1.044, "bond_order": 0.64}, {"atoms": "O11–H24", "length_ang": 1.187, "bond_order": 0.44}]}, {"point": "intermediate 3", "what": "an adduct", "molecules": "Si₃H₇NF₅⁻ + 3 H₂O", "free_energy_at_25_C_kJ_per_mol": {"ωB97M-V": -61.3, "PBE0-D3(BJ)": -45.2, "r²SCAN-D4": -61.6, "LC-ωPBE-D3(BJ)": -50.7, "CCSD(T)": -48.9, "ωB97M-V in C-PCM": -58.8}, "energy_without_thermal_terms_by_ωB97M-V_kJ_per_mol": -152.7, "centre": "Si2", "centre's_charge": 1.98, "centre's_neighbours": [{"atoms": "Si2–N5", "group": "NH(Si)(Si), which leaves", "length_ang": 1.999, "bond_order": 0.41, "charge": -1.1, "hydrogen_bonds_accepted": 0}, {"atoms": "Si2–F1", "group": "F", "length_ang": 1.707, "bond_order": 0.49, "charge": -0.61, "hydrogen_bonds_accepted": 1, "angle_from_the_leaving_atom": 88}, {"atoms": "Si2–F3", "group": "F", "length_ang": 1.695, "bond_order": 0.5, "charge": -0.63, "hydrogen_bonds_accepted": 0, "angle_from_the_leaving_atom": 88}, {"atoms": "Si2–F4", "group": "F", "length_ang": 1.707, "bond_order": 0.49, "charge": -0.61, "hydrogen_bonds_accepted": 1, "angle_from_the_leaving_atom": 88}, {"atoms": "Si2–F8", "group": "F", "length_ang": 1.694, "bond_order": 0.5, "charge": -0.63, "hydrogen_bonds_accepted": 0, "angle_from_the_leaving_atom": 88}, {"atoms": "Si2–F9", "group": "F", "length_ang": 1.677, "bond_order": 0.54, "charge": -0.64, "hydrogen_bonds_accepted": 0, "angle_from_the_leaving_atom": 180}]}, {"point": "saddle 4", "what": "Between the two ends of its descents, Si2–N5 breaks.", "unstable_mode_per_cm": "37i", "that_mode_mostly_changes": ["Si2–N5"], "free_energy_at_25_C_kJ_per_mol": {"ωB97M-V": -44.2, "PBE0-D3(BJ)": -32.8, "r²SCAN-D4": -46.9, "LC-ωPBE-D3(BJ)": -32.3, "CCSD(T)": -40.0, "ωB97M-V in C-PCM": -38.0}, "energy_without_thermal_terms_by_ωB97M-V_kJ_per_mol": -124.0, "centre": "Si2", "centre's_charge": 2.09, "centre's_neighbours": [{"atoms": "Si2–N5", "group": "NH(Si)(Si), which leaves", "length_ang": 3.395, "bond_order": 0, "charge": -1.17, "hydrogen_bonds_accepted": 0}, {"atoms": "Si2–F1", "group": "F", "length_ang": 1.622, "bond_order": 0.6, "charge": -0.6, "hydrogen_bonds_accepted": 0, "angle_from_the_leaving_atom": 179}, {"atoms": "Si2–F3", "group": "F", "length_ang": 1.692, "bond_order": 0.52, "charge": -0.61, "hydrogen_bonds_accepted": 1, "angle_from_the_leaving_atom": 86}, {"atoms": "Si2–F4", "group": "F", "length_ang": 1.667, "bond_order": 0.55, "charge": -0.63, "hydrogen_bonds_accepted": 0, "angle_from_the_leaving_atom": 87}, {"atoms": "Si2–F8", "group": "F", "length_ang": 1.633, "bond_order": 0.6, "charge": -0.59, "hydrogen_bonds_accepted": 0, "angle_from_the_leaving_atom": 69}, {"atoms": "Si2–F9", "group": "F", "length_ang": 1.644, "bond_order": 0.58, "charge": -0.59, "hydrogen_bonds_accepted": 1, "angle_from_the_leaving_atom": 68}], "other_imaginary_modes_counted_as_real_per_cm": ["13i"]}, {"point": "the products' complex", "molecules": "SiH₂OF₅⁻ + Si₂H₇N + 2 H₂O", "free_energy_at_25_C_kJ_per_mol": {"ωB97M-V": -69.5, "PBE0-D3(BJ)": -54.6, "r²SCAN-D4": -74.4, "LC-ωPBE-D3(BJ)": -57.7, "CCSD(T)": -61.1, "ωB97M-V in C-PCM": -70.4}, "energy_without_thermal_terms_by_ωB97M-V_kJ_per_mol": -155.2, "centre": "Si2", "centre's_charge": 2.01, "centre's_neighbours": [{"atoms": "Si2–N5", "group": "NH(Si)(Si), which leaves", "length_ang": 3.923, "bond_order": 0, "charge": -1.18, "hydrogen_bonds_accepted": 1}, {"atoms": "Si2–F1", "group": "F", "length_ang": 1.692, "bond_order": 0.51, "charge": -0.64, "hydrogen_bonds_accepted": 0}, {"atoms": "Si2–F3", "group": "F", "length_ang": 1.713, "bond_order": 0.49, "charge": -0.63, "hydrogen_bonds_accepted": 1}, {"atoms": "Si2–F4", "group": "F", "length_ang": 1.691, "bond_order": 0.52, "charge": -0.65, "hydrogen_bonds_accepted": 0}, {"atoms": "Si2–F8", "group": "F", "length_ang": 1.684, "bond_order": 0.53, "charge": -0.65, "hydrogen_bonds_accepted": 0}, {"atoms": "Si2–F9", "group": "F", "length_ang": 1.689, "bond_order": 0.51, "charge": -0.65, "hydrogen_bonds_accepted": 0}, {"atoms": "Si2–O12", "group": "OH₂", "length_ang": 1.885, "bond_order": 0.4, "charge": -0.72, "hydrogen_bonds_accepted": 0}], "imaginary_modes_counted_as_real_per_cm": ["60i"]}], "barrier": {"at_25_C_kJ_per_mol": {"ωB97M-V": 35.3, "PBE0-D3(BJ)": 42.1, "r²SCAN-D4": 31.7, "LC-ωPBE-D3(BJ)": 43.2, "CCSD(T)": 43.5, "ωB97M-V in C-PCM": 36.7}, "range_over_the_methods_kJ_per_mol": 11.8, "that_range_as_percent_of_ωB97M-V's_barrier": 33, "by_ωB97M-V_it_runs": "from the separate reactants to the reactants' complex", "its_parts_by_ωB97M-V_kJ_per_mol": {"energy_in_a_vacuum": -67.7, "the_continuum": 29.3, "zero_point_energy": 12.6, "thermal_enthalpy": -1.8, "minus_T_times_entropy": 62.9}, "the_same_rise_by_the_structures'_B3LYP-D4_kJ_per_mol": 40.1}, "rates": [{"celsius": 25, "barrier_by_ωB97M-V_kJ_per_mol": 35.3, "log10_of_the_rate_per_second_with_1_mol_per_L_of_etchant": {"ωB97M-V": 6.6, "PBE0-D3(BJ)": 5.4, "r²SCAN-D4": 7.2, "LC-ωPBE-D3(BJ)": 5.2, "CCSD(T)": 5.2, "ωB97M-V in C-PCM": 6.4}}, {"celsius": 80, "barrier_by_ωB97M-V_kJ_per_mol": 46.6, "log10_of_the_rate_per_second_with_1_mol_per_L_of_etchant": {"ωB97M-V": 6.0, "PBE0-D3(BJ)": 5.0, "r²SCAN-D4": 6.5, "LC-ωPBE-D3(BJ)": 4.8, "CCSD(T)": 4.6, "ωB97M-V in C-PCM": 5.8}}], "another_path": {"mechanism": "associative: the centre takes a new group, and the bond breaks afterwards", "points": ["the reactants' complex", {"point": "held point 1", "what": "No lower saddle was found for this part, in which Si2–O10 forms. In its place this is the structure relaxed with Si2–O10 held apart, from which DFT falls to the bonded side when it's let go.", "force_left_on_that_bond_eV_per_ang": 0.05, "free_energy_at_25_C_kJ_per_mol": {"ωB97M-V": 42.9, "PBE0-D3(BJ)": 44.3, "r²SCAN-D4": 37.8, "LC-ωPBE-D3(BJ)": 46.7, "CCSD(T)": 51.4, "ωB97M-V in C-PCM": 40.9}, "energy_without_thermal_terms_by_ωB97M-V_kJ_per_mol": -25.5, "centre": "Si2", "centre's_charge": 2.06, "centre's_neighbours": [{"atoms": "Si2–N5", "group": "N(Si)(Si), which leaves", "length_ang": 1.676, "bond_order": 0.83, "charge": -1.35, "hydrogen_bonds_accepted": 0}, {"atoms": "Si2–F1", "group": "F", "length_ang": 1.588, "bond_order": 0.66, "charge": -0.56, "hydrogen_bonds_accepted": 0, "angle_from_the_leaving_atom": 114}, {"atoms": "Si2–F3", "group": "F", "length_ang": 1.598, "bond_order": 0.65, "charge": -0.57, "hydrogen_bonds_accepted": 0, "angle_from_the_leaving_atom": 111}, {"atoms": "Si2–F4", "group": "F", "length_ang": 1.591, "bond_order": 0.65, "charge": -0.56, "hydrogen_bonds_accepted": 0, "angle_from_the_leaving_atom": 115}, {"atoms": "Si2–O10", "group": "OH₂", "length_ang": 3.368, "bond_order": 0, "charge": -0.84, "hydrogen_bonds_accepted": 0, "angle_from_the_leaving_atom": 77}]}, {"point": "intermediate 4", "what": "an adduct", "molecules": "Si₃H₈NOF₃ + HF₂⁻ + 2 H₂O", "free_energy_at_25_C_kJ_per_mol": {"ωB97M-V": 10.6, "PBE0-D3(BJ)": 6.5, "r²SCAN-D4": -2.5, "LC-ωPBE-D3(BJ)": 8.9, "CCSD(T)": 25.2, "ωB97M-V in C-PCM": 5.3}, "energy_without_thermal_terms_by_ωB97M-V_kJ_per_mol": -63.8, "centre": "Si2", "centre's_charge": 1.98, "centre's_neighbours": [{"atoms": "Si2–N5", "group": "N(Si)(Si), which leaves", "length_ang": 1.735, "bond_order": 0.73, "charge": -1.33, "hydrogen_bonds_accepted": 0}, {"atoms": "Si2–F1", "group": "F", "length_ang": 1.695, "bond_order": 0.5, "charge": -0.63, "hydrogen_bonds_accepted": 0, "angle_from_the_leaving_atom": 93}, {"atoms": "Si2–F3", "group": "F", "length_ang": 1.639, "bond_order": 0.6, "charge": -0.6, "hydrogen_bonds_accepted": 0, "angle_from_the_leaving_atom": 121}, {"atoms": "Si2–F4", "group": "F", "length_ang": 1.696, "bond_order": 0.5, "charge": -0.63, "hydrogen_bonds_accepted": 0, "angle_from_the_leaving_atom": 93}, {"atoms": "Si2–O10", "group": "OH₂", "length_ang": 1.723, "bond_order": 0.57, "charge": -0.73, "hydrogen_bonds_accepted": 0, "angle_from_the_leaving_atom": 122}]}, {"point": "saddle 5", "what": "Between the two ends of its descents, Si2–F9 forms and H19 moves from F9 to F8.", "unstable_mode_per_cm": "76i", "that_mode_mostly_changes": ["Si2–F9"], "free_energy_at_25_C_kJ_per_mol": {"ωB97M-V": 38.4, "PBE0-D3(BJ)": 45.2, "r²SCAN-D4": 29.5, "LC-ωPBE-D3(BJ)": 43.0, "CCSD(T)": 56.0, "ωB97M-V in C-PCM": 36.0}, "energy_without_thermal_terms_by_ωB97M-V_kJ_per_mol": -36.9, "centre": "Si2", "centre's_charge": 1.96, "centre's_neighbours": [{"atoms": "Si2–N5", "group": "N(Si)(Si), which leaves", "length_ang": 1.751, "bond_order": 0.67, "charge": -1.35, "hydrogen_bonds_accepted": 0}, {"atoms": "Si2–F1", "group": "F", "length_ang": 1.668, "bond_order": 0.54, "charge": -0.61, "hydrogen_bonds_accepted": 0, "angle_from_the_leaving_atom": 99}, {"atoms": "Si2–F3", "group": "F", "length_ang": 1.659, "bond_order": 0.57, "charge": -0.61, "hydrogen_bonds_accepted": 0, "angle_from_the_leaving_atom": 105}, {"atoms": "Si2–F4", "group": "F", "length_ang": 1.669, "bond_order": 0.54, "charge": -0.61, "hydrogen_bonds_accepted": 0, "angle_from_the_leaving_atom": 99}, {"atoms": "Si2–F9", "group": "FH", "length_ang": 2.552, "bond_order": 0.12, "charge": -0.59, "hydrogen_bonds_accepted": 0, "angle_from_the_leaving_atom": 179}, {"atoms": "Si2–O10", "group": "OH₂", "length_ang": 1.795, "bond_order": 0.49, "charge": -0.71, "hydrogen_bonds_accepted": 0, "angle_from_the_leaving_atom": 103}], "other_changing_bonds": [{"atoms": "F8–H19", "length_ang": 1.205, "bond_order": 0.35}, {"atoms": "F9–H19", "length_ang": 1.089, "bond_order": 0.46}]}, {"point": "intermediate 5", "what": "an adduct", "molecules": "Si₃H₈NOF₄⁻ + HF + 2 H₂O", "free_energy_at_25_C_kJ_per_mol": {"ωB97M-V": 3.7, "PBE0-D3(BJ)": 14.1, "r²SCAN-D4": -2.8, "LC-ωPBE-D3(BJ)": 13.0, "CCSD(T)": 19.4, "ωB97M-V in C-PCM": 3.9}, "energy_without_thermal_terms_by_ωB97M-V_kJ_per_mol": -86.3, "centre": "Si2", "centre's_charge": 1.94, "centre's_neighbours": [{"atoms": "Si2–N5", "group": "N(Si)(Si), which leaves", "length_ang": 1.809, "bond_order": 0.61, "charge": -1.33, "hydrogen_bonds_accepted": 0}, {"atoms": "Si2–F1", "group": "F", "length_ang": 1.678, "bond_order": 0.54, "charge": -0.64, "hydrogen_bonds_accepted": 0, "angle_from_the_leaving_atom": 98}, {"atoms": "Si2–F3", "group": "F", "length_ang": 1.691, "bond_order": 0.5, "charge": -0.62, "hydrogen_bonds_accepted": 0, "angle_from_the_leaving_atom": 92}, {"atoms": "Si2–F4", "group": "F", "length_ang": 1.715, "bond_order": 0.5, "charge": -0.6, "hydrogen_bonds_accepted": 1, "angle_from_the_leaving_atom": 171}, {"atoms": "Si2–F9", "group": "F", "length_ang": 1.717, "bond_order": 0.47, "charge": -0.6, "hydrogen_bonds_accepted": 1, "angle_from_the_leaving_atom": 91}, {"atoms": "Si2–O10", "group": "OH₂", "length_ang": 1.998, "bond_order": 0.34, "charge": -0.69, "hydrogen_bonds_accepted": 0, "angle_from_the_leaving_atom": 88}]}, {"point": "saddle 6", "what": "Between the two ends of its descents, Si2–O12 breaks.", "unstable_mode_per_cm": "73i", "that_mode_mostly_changes": ["Si2–O12"], "free_energy_at_25_C_kJ_per_mol": {"ωB97M-V": 8.0, "PBE0-D3(BJ)": 18.2, "r²SCAN-D4": 3.8, "LC-ωPBE-D3(BJ)": 19.3, "CCSD(T)": 19.1, "ωB97M-V in C-PCM": 7.8}, "energy_without_thermal_terms_by_ωB97M-V_kJ_per_mol": -72.3, "centre": "Si2", "centre's_charge": 1.97, "centre's_neighbours": [{"atoms": "Si2–N5", "group": "N(Si)(Si), which leaves", "length_ang": 1.746, "bond_order": 0.69, "charge": -1.34, "hydrogen_bonds_accepted": 0}, {"atoms": "Si2–F1", "group": "F", "length_ang": 1.678, "bond_order": 0.53, "charge": -0.62, "hydrogen_bonds_accepted": 0, "angle_from_the_leaving_atom": 98}, {"atoms": "Si2–F3", "group": "F", "length_ang": 1.679, "bond_order": 0.54, "charge": -0.59, "hydrogen_bonds_accepted": 1, "angle_from_the_leaving_atom": 107}, {"atoms": "Si2–F4", "group": "F", "length_ang": 1.701, "bond_order": 0.5, "charge": -0.59, "hydrogen_bonds_accepted": 1, "angle_from_the_leaving_atom": 97}, {"atoms": "Si2–F8", "group": "F", "length_ang": 1.659, "bond_order": 0.57, "charge": -0.61, "hydrogen_bonds_accepted": 0, "angle_from_the_leaving_atom": 108}, {"atoms": "Si2–O12", "group": "OH₂", "length_ang": 2.776, "bond_order": 0.09, "charge": -0.78, "hydrogen_bonds_accepted": 0, "angle_from_the_leaving_atom": 179}]}, "intermediate 1", "saddle 2", "intermediate 2", "saddle 3", "intermediate 3", "saddle 4", "the products' complex"], "barrier_at_25_C_kJ_per_mol": {"ωB97M-V": 42.9, "PBE0-D3(BJ)": 45.2, "r²SCAN-D4": 37.8, "LC-ωPBE-D3(BJ)": 46.7, "CCSD(T)": 56.0, "ωB97M-V in C-PCM": 40.9}}, "other_minima": [{"point": "intermediate 6", "what": "an adduct", "molecules": "Si₃H₇NOF₃⁻ + 2 HF + 2 H₂O", "free_energy_at_25_C_kJ_per_mol": {"ωB97M-V": 4.0, "PBE0-D3(BJ)": 3.5, "r²SCAN-D4": -4.3, "LC-ωPBE-D3(BJ)": 6.5, "CCSD(T)": 18.0, "ωB97M-V in C-PCM": 1.7}, "energy_without_thermal_terms_by_ωB97M-V_kJ_per_mol": -77.9, "centre": "Si2", "centre's_charge": 1.96, "centre's_neighbours": [{"atoms": "Si2–N5", "group": "N(Si)(Si), which leaves", "length_ang": 1.745, "bond_order": 0.71, "charge": -1.33, "hydrogen_bonds_accepted": 0}, {"atoms": "Si2–F1", "group": "F", "length_ang": 1.712, "bond_order": 0.48, "charge": -0.63, "hydrogen_bonds_accepted": 0, "angle_from_the_leaving_atom": 92}, {"atoms": "Si2–F3", "group": "F", "length_ang": 1.706, "bond_order": 0.49, "charge": -0.63, "hydrogen_bonds_accepted": 0, "angle_from_the_leaving_atom": 92}, {"atoms": "Si2–F4", "group": "F", "length_ang": 1.643, "bond_order": 0.59, "charge": -0.6, "hydrogen_bonds_accepted": 0, "angle_from_the_leaving_atom": 120}, {"atoms": "Si2–O10", "group": "OH", "length_ang": 1.693, "bond_order": 0.64, "charge": -0.83, "hydrogen_bonds_accepted": 1, "angle_from_the_leaving_atom": 124}], "imaginary_modes_counted_as_real_per_cm": ["12i"]}], "net_reaction": {"about": "That bond's reaction with the neutral reagent, between separate molecules in the continuum with no explicit water, each at 1 mol/L but for water, which is pure. Against eight measured equilibria, ωB97M-V's net reactions are 28 kJ/mol (109%) too favourable for the four in which HF replaces a borate's OH, and 6 (47%) off on average for the rest. Against the NBS tables (Wagman et al., J. Phys. Chem. Ref. Data 11, Suppl. 2, 1982), ωB97M-V in SMD hydrates a lone HF 14 kJ/mol (43%) too weakly, and a water 4 kJ/mol (16%) too strongly, which by itself makes the side with HF too high.", "smiles": "F + F[Si](F)(F)N([SiH3])[SiH3] >> F[Si](F)(F)F + [SiH3]N[SiH3]", "free_energy_at_25_C_kJ_per_mol": {"ωB97M-V": -50.0, "PBE0-D3(BJ)": -47.3, "r²SCAN-D4": -57.0, "LC-ωPBE-D3(BJ)": -43.2, "CCSD(T)": -53.4, "ωB97M-V in C-PCM": -51.4}, "energy_without_thermal_terms_by_ωB97M-V_kJ_per_mol": -40.1}, "other_saddles_or_held_points": {"about": "These are the structures' own B3LYP-D4 energies, with no thermal terms, above the reactants' complex. None is on the paths above.", "list": [{"between": ["an adduct", "an adduct"], "is_a_saddle": true, "energy_kJ_per_mol": -53.4, "changing_bonds_ang": ["F–H 1.38", "O–H 1.20", "O–H 1.21", "O–H 1.05"]}, {"between": ["the products' complex", "an adduct"], "is_a_saddle": true, "energy_kJ_per_mol": -49.2, "changing_bonds_ang": ["Si–N 2.82", "F–H 1.05", "O–H 1.32"]}, {"between": ["intermediate 6", "intermediate 4"], "is_a_saddle": true, "energy_kJ_per_mol": -31.7, "changing_bonds_ang": ["F–H 1.22", "F–H 1.08", "O–H 1.24", "O–H 1.17"]}, {"between": ["intermediate 5", "an adduct"], "is_a_saddle": true, "energy_kJ_per_mol": -17.0, "changing_bonds_ang": ["N–H 1.43", "F–H 1.36", "O–H 1.06", "O–H 1.13"]}, {"between": ["intermediate 5", "an adduct"], "is_a_saddle": true, "energy_kJ_per_mol": -16.2, "changing_bonds_ang": ["N–H 1.46", "F–H 1.26", "O–H 1.11", "O–H 1.11"]}, {"between": ["intermediate 6", "intermediate 5"], "is_a_saddle": true, "energy_kJ_per_mol": 7.4, "changing_bonds_ang": ["Si–F 2.27", "F–H 1.36", "F–H 1.46", "F–H 1.10", "O–H 1.06", "O–H 1.25", "O–H 1.03"]}]}, "starts_in_the_search": 8562, "doubts": ["Some of these results are doubtful; see the notes after them."], "series": ["Si–N(SiH₃)₂, with NH₂ or F on the centre, in which what changes is the number of F groups on the centre", "SiF₃ bound to N, in which what changes is the group that leaves", "SiF₃ bound to SiH₃ through a bridge, in which what changes is the bridge", "SiF₃–N(SiH₃)₂ with each etchant"], "structures_ang": {"the separate cluster": ["F -1.927 -1.935 0.408", "Si -1.650 -0.385 0.175", "F -2.467 0.034 -1.125", "F -2.358 0.335 1.406", "N -0.030 0.000 -0.006", "Si 1.137 -0.373 1.275", "Si 0.601 0.782 -1.466", "H 1.771 0.876 1.752", "H 2.174 -1.291 0.753", "H 0.373 -1.018 2.368", "H 2.046 0.982 -1.212", "H 0.401 -0.089 -2.646", "H -0.073 2.082 -1.682"], "the reactants' complex": ["F 1.361 0.906 -1.120", "Si 1.738 -0.471 -0.413", "F 1.511 -1.670 -1.432", "F 3.343 -0.349 -0.355", "N 1.210 -0.723 1.165", "Si -0.086 -1.831 1.626", "Si 2.015 0.092 2.510", "F -0.862 -0.563 -0.807", "F -2.599 -2.111 -1.210", "O -1.555 1.668 0.490", "O -1.392 3.125 -1.924", "O -0.897 0.654 -3.213", "H -0.222 -2.917 0.637", "H -1.370 -1.142 1.865", "H 0.356 -2.413 2.921", "H 3.073 -0.760 3.102", "H 2.608 1.353 2.009", "H 0.987 0.380 3.537", "H -1.853 -1.461 -1.029", "H -1.292 0.819 0.058", "H -0.839 1.860 1.113", "H -1.458 2.734 -1.025", "H -1.228 2.338 -2.488", "H -0.871 0.175 -2.352", "H -1.679 0.306 -3.667"], "saddle 1": ["F 1.514 3.068 -1.413", "Si 0.239 2.181 -1.059", "F -0.862 2.812 -2.067", "F -0.410 2.644 0.327", "N 0.288 0.544 -1.459", "Si -1.184 -0.274 -1.981", "Si 1.774 -0.401 -1.507", "F 0.910 0.321 2.295", "F 1.868 1.461 0.562", "O -2.103 -2.118 1.476", "O -1.795 0.602 2.141", "O 0.658 -2.373 2.028", "H -1.377 -0.167 -3.447", "H -2.341 0.332 -1.284", "H -1.054 -1.702 -1.613", "H 2.935 0.459 -1.815", "H 1.584 -1.361 -2.626", "H 2.005 -1.190 -0.280", "H 1.399 0.897 1.423", "H -1.156 -2.333 1.623", "H -2.131 -1.153 1.655", "H -0.816 0.545 2.222", "H -1.938 1.254 1.439", "H 0.814 -1.405 2.104", "H 1.178 -2.643 1.256"], "intermediate 1": ["F -1.556 -0.353 1.726", "Si -0.114 -1.267 1.484", "F -0.297 -1.881 2.988", "F 1.221 -2.282 1.228", "N 0.812 0.166 1.184", "Si 0.155 1.734 1.604", "Si 2.434 0.018 0.542", "F -0.911 -2.079 0.288", "F 0.722 2.296 -1.895", "O -0.964 0.612 -2.350", "O -2.975 0.455 -0.505", "O 0.141 -1.900 -2.330", "H -0.950 2.176 0.724", "H 1.252 2.726 1.490", "H -0.318 1.760 3.010", "H 3.390 -0.584 1.505", "H 2.467 -0.764 -0.717", "H 2.926 1.382 0.233", "H -0.165 -2.164 -1.442", "H -1.687 0.560 -1.673", "H 0.015 1.589 -2.055", "H -2.551 0.142 0.319", "H -3.597 -0.247 -0.749", "H -0.552 -0.288 -2.373", "H 1.102 -1.807 -2.235"], "saddle 2": ["F -1.803 1.341 1.283", "Si -0.481 0.430 0.824", "F -0.536 -0.359 2.301", "F 0.352 -0.900 0.194", "N 0.856 1.530 1.167", "Si 1.394 1.698 2.805", "Si 1.579 2.414 -0.135", "F -2.249 -1.006 0.349", "F -0.757 0.919 -0.779", "O -0.872 -0.543 -3.097", "O 0.200 -3.567 -0.454", "O -1.992 -2.419 -1.534", "H 2.368 2.817 2.876", "H 2.077 0.484 3.325", "H 0.279 2.016 3.734", "H 2.789 3.110 0.374", "H 2.009 1.528 -1.248", "H 0.682 3.451 -0.710", "H -2.145 -1.654 -0.511", "H -1.452 -0.090 -3.728", "H -0.786 0.073 -2.339", "H 0.925 -3.812 -1.049", "H 0.415 -2.663 -0.147", "H -1.626 -1.807 -2.231", "H -1.225 -2.992 -1.270"], "intermediate 2": ["F 1.812 1.135 1.632", "Si 0.561 0.127 1.072", "F 0.188 -0.375 2.654", "F 1.729 -1.165 0.974", "N -0.709 1.440 1.120", "Si -1.071 2.318 -0.312", "Si -1.512 1.740 2.611", "F -0.613 -1.048 0.454", "F 0.962 0.529 -0.568", "O 0.465 -0.449 -3.020", "O 2.019 -3.239 -0.657", "O -0.213 -2.463 -1.601", "H -2.195 3.257 -0.042", "H -1.516 1.461 -1.447", "H 0.051 3.156 -0.820", "H -2.385 0.627 3.078", "H -0.594 2.074 3.734", "H -2.409 2.920 2.452", "H -0.468 -1.933 -0.775", "H -0.274 0.013 -3.446", "H 0.657 0.062 -2.201", "H 2.778 -3.106 -1.247", "H 2.037 -2.479 -0.024", "H 0.007 -1.731 -2.290", "H 0.696 -2.874 -1.332"], "saddle 3": ["F 2.744 -0.465 0.340", "Si 1.391 0.530 0.662", "F 0.577 -0.821 1.368", "F 2.181 1.891 -0.003", "N 0.648 0.101 -1.026", "Si 0.410 1.439 -2.125", "Si 1.293 -1.342 -1.773", "F 2.043 0.904 2.193", "F 0.028 1.537 1.041", "O -2.400 0.635 1.383", "O -1.919 -0.582 -0.646", "O -1.459 -1.180 3.083", "H -0.233 2.596 -1.467", "H -0.501 0.986 -3.215", "H 1.656 1.894 -2.796", "H 0.422 -1.664 -2.942", "H 2.666 -1.194 -2.320", "H 1.245 -2.510 -0.866", "H -2.226 -0.017 2.122", "H -1.557 1.158 1.352", "H -1.996 -1.540 -0.502", "H -0.906 -0.364 -0.771", "H -1.250 -0.874 3.979", "H -2.236 -0.023 0.353", "H -0.621 -1.094 2.575"], "intermediate 3": ["F 0.201 -1.027 -1.872", "Si -1.098 -1.355 -0.814", "F -2.359 -1.575 0.297", "F 0.009 -1.988 0.320", "N -0.797 0.446 0.000", "Si -1.533 0.630 1.639", "Si -1.172 1.818 -1.112", "F -2.165 -0.612 -1.899", "F -1.343 -2.866 -1.497", "O 2.001 1.041 0.671", "O 1.938 -1.344 2.139", "O 2.643 0.173 -1.892", "H -1.146 -0.493 2.509", "H -2.993 0.786 1.504", "H -0.971 1.886 2.192", "H -0.563 1.598 -2.433", "H -2.634 2.005 -1.174", "H -0.564 3.019 -0.489", "H 1.524 -1.224 3.007", "H 2.363 0.757 -0.199", "H 2.097 0.253 1.251", "H 1.211 -1.640 1.554", "H 3.327 -0.512 -1.940", "H 0.230 0.535 0.175", "H 1.793 -0.313 -1.938"], "saddle 4": ["F -3.823 1.741 -0.376", "Si -2.502 0.867 -0.029", "F -1.774 1.218 -1.516", "F -3.039 0.424 1.486", "N 0.293 -0.934 0.659", "Si 0.116 -2.297 -0.394", "Si 0.314 -0.941 2.389", "F -2.655 -0.683 -0.521", "F -1.343 1.790 0.683", "O 1.467 2.389 1.068", "O 0.642 0.781 -2.780", "O 2.706 0.976 -0.986", "H -0.256 -1.847 -1.754", "H 1.368 -3.096 -0.523", "H -0.923 -3.196 0.162", "H -0.293 0.288 2.949", "H 1.688 -1.052 2.953", "H -0.460 -2.128 2.830", "H -0.208 0.905 -2.311", "H 1.920 1.885 0.354", "H 0.523 2.208 0.930", "H 0.584 -0.111 -3.155", "H 1.976 0.852 -1.643", "H 0.734 -0.119 0.228", "H 2.945 0.080 -0.703"], "the products' complex": ["F -0.456 0.768 -1.786", "Si 0.150 -0.746 -2.238", "F -0.448 -1.401 -0.772", "F 0.819 -0.070 -3.637", "N -1.385 0.597 1.113", "Si -1.653 -0.102 2.679", "Si -2.202 1.982 0.446", "F -1.265 -1.171 -3.046", "F 0.902 -2.219 -2.580", "O 3.357 -2.238 -0.563", "O 1.426 1.190 0.872", "O 1.724 -0.268 -1.316", "H -1.665 0.985 3.688", "H -0.549 -1.050 2.969", "H -2.938 -0.845 2.788", "H -2.956 2.612 1.561", "H -1.253 2.986 -0.092", "H -3.160 1.606 -0.622", "H 0.461 1.089 1.061", "H 3.856 -1.995 0.233", "H 2.873 -3.042 -0.314", "H 1.552 2.137 0.702", "H 2.312 -1.028 -1.040", "H -1.108 -0.092 0.398", "H 1.605 0.315 -0.505"], "held point 1": ["F -2.075 1.633 0.445", "Si -1.450 0.327 1.097", "F -2.178 0.152 2.508", "F 0.048 0.684 1.496", "N -1.633 -1.048 0.156", "Si -1.379 -2.649 0.874", "Si -2.088 -1.072 -1.556", "F 3.378 0.198 1.161", "F 3.057 2.456 1.265", "O 0.279 1.109 -1.686", "O 1.050 3.376 -0.219", "O 1.889 -0.969 -0.713", "H -0.535 -2.479 2.078", "H -2.674 -3.263 1.244", "H -0.702 -3.495 -0.135", "H -3.071 -2.176 -1.694", "H -2.714 0.211 -1.930", "H -0.927 -1.384 -2.414", "H 3.216 1.326 1.216", "H 0.557 1.901 -1.176", "H 0.869 0.388 -1.373", "H 0.329 3.599 0.389", "H 1.782 3.054 0.362", "H 2.506 -1.318 -1.373", "H 2.463 -0.560 -0.020"], "intermediate 4": ["F 1.460 1.449 0.998", "Si -0.050 1.522 0.230", "F -0.397 2.891 1.061", "F -1.633 1.503 -0.378", "N 0.656 1.603 -1.353", "Si -0.394 1.660 -2.752", "Si 2.398 1.595 -1.515", "F 0.080 -3.808 2.310", "F -2.075 -3.675 1.570", "O -0.418 0.022 0.993", "O 1.225 -1.461 2.186", "O -2.559 -1.264 0.685", "H -1.231 0.443 -2.890", "H -1.275 2.854 -2.758", "H 0.468 1.742 -3.957", "H 2.714 1.680 -2.963", "H 3.040 2.757 -0.854", "H 3.014 0.347 -1.002", "H -0.999 -3.751 1.941", "H 0.282 -0.560 1.505", "H -1.314 -0.492 0.842", "H 1.397 -1.164 3.093", "H 0.810 -2.362 2.270", "H -2.405 -2.198 0.994", "H -2.795 -1.332 -0.254"], "saddle 5": ["F 0.042 1.556 -0.986", "Si 0.483 0.721 0.389", "F 1.450 1.989 0.844", "F 1.315 -0.282 1.431", "N -0.986 0.926 1.320", "Si -1.215 -0.029 2.752", "Si -2.179 2.060 0.766", "F 2.354 0.112 -3.241", "F 2.611 0.383 -0.978", "O 0.138 -0.765 -0.558", "O 1.233 -3.080 -0.074", "O -0.074 -0.781 -3.111", "H -1.080 -1.482 2.478", "H -0.259 0.319 3.836", "H -2.587 0.211 3.266", "H -2.853 1.621 -0.484", "H -3.221 2.203 1.813", "H -1.595 3.403 0.518", "H 2.495 0.260 -2.054", "H -0.014 -0.728 -1.570", "H 0.588 -1.637 -0.321", "H 1.013 -3.406 0.813", "H 2.203 -3.029 -0.085", "H 0.835 -0.417 -3.300", "H -0.698 -0.128 -3.465"], "intermediate 5": ["F -0.055 -2.372 -0.439", "Si 0.247 -0.741 -0.691", "F 1.176 -1.018 -2.076", "F -1.132 -0.598 -1.701", "N 1.729 -0.599 0.336", "Si 1.552 -0.330 2.035", "Si 3.270 -0.897 -0.390", "F -1.746 2.755 -1.078", "F -0.744 -0.281 0.634", "O 0.430 1.208 -1.091", "O -3.268 0.937 -1.204", "O -3.340 0.134 1.362", "H 0.724 -1.356 2.722", "H 0.982 1.004 2.367", "H 2.897 -0.381 2.670", "H 3.628 0.087 -1.446", "H 4.320 -0.785 0.659", "H 3.407 -2.257 -0.977", "H -3.473 0.673 -0.265", "H -2.623 0.251 -1.492", "H 1.092 1.622 -0.514", "H -2.479 1.981 -1.125", "H -0.375 1.787 -1.067", "H -3.814 -0.693 1.539", "H -2.404 -0.129 1.233"], "saddle 6": ["F 0.246 -1.136 2.359", "Si -0.327 -0.560 0.890", "F 1.270 -0.273 0.459", "F -0.723 -0.356 -0.751", "N -0.969 0.961 1.459", "Si -0.802 1.359 3.146", "Si -1.751 2.031 0.333", "F -1.545 -1.685 0.967", "F 2.322 -2.760 -2.260", "O 0.209 0.595 -3.161", "O 2.455 -0.376 -2.002", "O 0.669 -2.992 -0.005", "H 0.618 1.430 3.575", "H -1.503 0.394 4.031", "H -1.406 2.695 3.372", "H -0.835 2.497 -0.739", "H -2.222 3.228 1.073", "H -2.933 1.407 -0.314", "H 0.158 1.562 -3.200", "H 1.731 0.031 -2.549", "H -0.256 0.352 -2.335", "H 2.395 -1.730 -2.183", "H 2.135 -0.256 -1.082", "H 1.211 -2.975 -0.819", "H -0.147 -3.445 -0.263"], "intermediate 6": ["F -0.483 -2.088 0.999", "Si 0.668 -0.886 1.401", "F 1.770 0.318 1.896", "F 1.327 -1.918 2.496", "N 1.283 -0.856 -0.232", "Si 2.484 0.335 -0.667", "Si 0.697 -2.023 -1.387", "F -3.145 -0.304 1.193", "F -0.533 2.518 1.865", "O -0.580 0.115 1.956", "O -2.581 0.310 -1.058", "O -1.061 2.499 -0.845", "H 2.016 1.725 -0.444", "H 3.782 0.146 0.027", "H 2.746 0.196 -2.122", "H 0.874 -3.426 -0.942", "H 1.479 -1.857 -2.638", "H -0.731 -1.822 -1.753", "H -2.919 -0.048 0.216", "H -1.499 -0.177 1.769", "H -0.527 1.498 1.940", "H -1.977 1.108 -1.014", "H -2.051 -0.404 -1.451", "H -0.209 2.444 -1.305", "H -0.830 2.596 0.103"]}, "notes_on_the_results": {"doubts": ["The highest point of the climb is the reactants' complex, and no saddle, so the barrier is only a rough one."]}, "run_times": ["search by a learned potential (OrbMol-v2) plus a model of solvation (25 atoms): 757 s on 32 vCPUs (AMD EPYC).", "convergence of saddles, with the descents to their ends, by B3LYP-D4 in C-PCM water, in PySCF, 13 runs (25 atoms): 270 to 1,077 s each on 8 vCPUs (AMD EPYC, Intel Xeon).", "relaxation of the lowest candidates by B3LYP-D4 in C-PCM water, in PySCF, 8 runs (25 atoms): 241 to 599 s each on 8 vCPUs (AMD EPYC, Intel Xeon).", "vibrations by B3LYP-D4 in C-PCM water, in PySCF, 16 runs (13 to 25 atoms): 154 to 1,114 s each on 16 vCPUs (AMD EPYC, Intel Xeon).", "search by a learned potential (OrbMol-v2) plus a model of solvation, 2 runs (12 to 13 atoms): 105 to 333 s each on 16 vCPUs (AMD EPYC).", "relaxation of the lowest candidates by B3LYP-D4 in C-PCM water, in PySCF, 5 runs (2 to 13 atoms): 12 to 225 s each on 4 vCPUs (AMD EPYC, Intel Xeon).", "vibrations by B3LYP-D4 in C-PCM water, in PySCF, 4 runs (2 to 12 atoms): 7 to 189 s each on 4 vCPUs (AMD EPYC).", "search by a learned potential (OrbMol-v2) plus a model of solvation, 3 runs (2 to 10 atoms): 11 to 133 s each on 4 vCPUs (AMD EPYC, Intel Xeon).", "def2-TZVPD single points in PySCF, in four functionals in SMD water, and in ωB97M-V also in C-PCM and a vacuum, 20 runs (2 to 25 atoms): 11 to 1,048 s each on 4 vCPUs (AMD EPYC, Intel Xeon)."]}